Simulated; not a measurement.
{"formula": "CaZn3O4", "space_group": "Cm", "property": "point defect", "of": {"defect": "Al on Zn's site", "site": ["Zn", "2a", 0.5006, 0, 0.4877]}, "method": {"name": "DD-RSH-CAM supercell at one k-point, with the atoms held where r²SCAN left them after a search in PBEsol, and corrected for its size", "program": "VASP 6.6.1, with our DFT code for the band gap and the permittivities, and pydefect 0.10.1 for the correction", "known_error": "Seventeen donors' levels were 0.19 eV from measured ones on average, but the six deeper than 0.1 eV were 0.4 off and the worst 1.7."}, "notes": ["Charges from +1 to −1 were calculated, in a supercell of 72 atoms whose images lie 10.1 Å apart. There, at one mean-value k-point, away from Γ, VASP relaxed twelve defect structures with PBEsol, and then, with r²SCAN, the best at each charge that the defect held. A relaxation stops, often at its first step in the second functional, once it is predicted to gain under 4 meV more in the first or 8 meV in the second, and that gain is counted. One that runs out of steps may have up to 50 meV left. The size correction (after Kumagai and Oba) uses a static permittivity of 8.8 to 9.5 by axis. Of three sites it is on the one that is lowest at a charge of +1, by 0.12 and 0.22 eV in PBEsol. Its other charges were started only there, and on another site its levels may differ.", "Only the nearest neighbours are listed, so longer bonds may be left out.", "The remaining notes are on the crystal's structure and ground state.", "The gap of an oxide of Zn, Cd, In or tetravalent Sn in r²SCAN is often half the real one."], "caution": "Some of these results are doubtful; see the notes after them.", "values": {"host_band_gap_eV": 4.51, "stable_charges": [1, 0], "transition_levels": [{"charges": "+1/0", "above_valence_band_eV": 4.47, "below_conduction_band_eV": 0.04, "kind": "shallow donor"}]}, "structure": {"cell": {"a": 12.103, "b": 3.374, "c": 5.784, "beta": 117.89}, "sites": [["Ca", "2a", 0, 0, 0], ["Zn", "2a", 0.2402, 0, 0.8913], ["Zn", "2a", 0.5006, 0, 0.4877], ["Zn", "2a", 0.7557, 0, 0.4133], ["O", "2a", 0.0552, 0, 0.6887], ["O", "2a", 0.3087, 0, 0.2922], ["O", "2a", 0.5742, 0, 0.2545], ["O", "2a", 0.7935, 0, 0.7895]], "relaxed_in": "r²SCAN", "starting_structure": "a calculated one from the Alexandria database"}, "ground_state": {"method": "r²SCAN", "program": "our DFT code", "energy_above_hull_meV_per_atom": 100, "magnetic_order": "none"}, "notes_on_the_results": {"notes": ["VASP then ran DD-RSH-CAM on two of the defect's structures and on the perfect cell, with the atoms held. Those are the states that were stable in r²SCAN or might become so, and the hybrid hasn't tested any other charge. The valence-band top is the perfect cell's highest level, moved by r²SCAN's step from its k-point to the true top, and the gap of 4.5 eV is DD-RSH-CAM's by our DFT code. DD-RSH-CAM's share of exact exchange falls from 100% at short range to 25% at long range, which is the inverse of the crystal's electronic permittivity, and is half way between at 0.3 Å.", "As the Fermi level rises through the gap, the defect's charge goes from +1 to 0. (+1/0) is shallow: no deeper state of its electron was found, and a hydrogen-like model with a calculated band mass of 0.26 free-electron masses binds it by roughly 0.043 eV. No negative state was found to be stable in the gap.", "Counting from the valence-band top, the study from r²SCAN's energies, in HSE06's gap of 3.0 eV, has (+1/0) shallow, about 0.043 eV from the conduction-band bottom by a hydrogen-like model.", "At a charge of +1, it has 4 O at 1.75 to 1.83 Å, where Zn had 4 O at 1.93 to 2.05 Å.", "In DD-RSH-CAM some of the charge is in a band at a charge of 0, so that state is left out.", "At a charge of −1 the extra electrons spread widely from each of the search's usual starting structures that settled in PBEsol, whose conduction band lies too low. So four distorted starting structures were relaxed again at a k-point where that band lies 0.95 eV higher. None gave a settled structure with those electrons localised in the gap. A DX centre isn't ruled out.", "These further numbers aren't settled. A state at a charge of 0 isn't counted, since some of the charge is in a band. If it is counted, then by DD-RSH-CAM's own states, at +1 and 0, (+1/0) lies 0.04 eV inside the conduction band. The energy of so spread an electron depends on the cell. At its one k-point, the perfect crystal's lowest empty level lies 0.74 eV above the conduction-band bottom, and the electron gains up to 0.45 eV by exchange with itself.", "A shallow level's depth isn't the hybrid's own, since the model takes its mass and permittivity from the study in r²SCAN. In our tests on nine oxides of Zn, Cd or main-group metals, DD-RSH-CAM's gap was always wider than the measured one, by 0.7 eV on average. So this gap may be too wide, and levels may lie nearer one edge or both than is given.", "The remaining notes are on the crystal's structure and ground state.", "Learned potentials relaxed some other structures of this formula and put them higher, and DFT didn't calculate them, so one may still be lower."]}, "run_times": {"this_property": ["Our DFT code, r²SCAN DFPT permittivity and Born charges with their ground state (8 atoms, 135 k-points, further k-points of its own for the field's response): 22 s on 16 vCPUs (AMD EPYC).", "Our DFT code, RPA@r²SCAN dielectric matrix at one q-point with its ground state (8 atoms, 6 k-points, 937 empty bands, 150 eV screening cutoff): 16 s on 16 vCPUs (AMD EPYC).", "Our DFT code, DD-RSH-CAM single point (8 atoms, 108 k-points): 52 s on 16 vCPUs (AMD EPYC).", "Our DFT code, DD-RSH-CAM's screened stand-in single point with band energies (8 atoms, 108 k-points, bands at 1 k-point): 54 s on 16 vCPUs (AMD EPYC).", "Our DFT code, r²SCAN single point (8 atoms, 96 k-points): 8 s on 4 vCPUs (AMD EPYC).", "Our DFT code, HSE06 single point with band energies (8 atoms, 108 k-points, bands at 1 k-point): 39 s on 16 vCPUs (AMD EPYC).", "Our DFT code, r²SCAN single point with band energies (8 atoms, 225 k-points, bands at 4 k-points): 11 s on 4 vCPUs (AMD EPYC).", "Our DFT code, r²SCAN DFPT Γ-point phonons, permittivity and Born charges with their ground state (8 atoms, 135 k-points, further k-points of its own for the field's response): 37 s on 16 vCPUs (AMD EPYC).", "pydefect, finite-size charge corrections, 12 runs: 2 to 3 s each on 4 vCPUs (Intel Xeon), summing to 26 s.", "Its runs, timed or not, include those on the perfect crystal, and the semilocal search for the defect's structures."]}}